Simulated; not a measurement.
{"formula": "Hf2Rh5Pt", "space_group": "Pbam", "property": "electric field gradients and quadrupole couplings", "method": {"name": "r²SCAN", "program": "dft", "known_error": "These runs use's own PAW data, which differ from the ground state's."}, "notes": ["The gradients are for atoms at rest. Vzz is the tensor's principal value of largest size. A coupling is the size of eQVzz/h, for the isotope's tabulated quadrupole moment Q (Stone, IAEA, INDC(NDS)-0833, 2021). A site's number counts its element's sites in the structure's order.", "Spin–orbit coupling is left out, which can move the gradients at and beside Hf and Pt. In our tests it moved some heavy elements' by next to nothing, and Bi's in Bi₂Se₃ by over half.", "We haven't compared a gradient at Pt with measurement, so the known error doesn't cover it."], "caution": "Some of these results are doubtful; see the notes after them.", "values": {"sites": {"Hf": {"Vzz_1e21_V_per_m2": 0.88, "asymmetry": 0.03, "isotope": "177Hf", "quadrupole_coupling_size_MHz": 71.6, "highest_NQR_line_MHz": 15.3}, "Rh1": {"Vzz_1e21_V_per_m2": -3.71, "asymmetry": 0.16}, "Rh2": {"Vzz_1e21_V_per_m2": -3.76, "asymmetry": 0.06}, "Rh3": {"Vzz_1e21_V_per_m2": -3.62, "asymmetry": 0.15}, "Pt": {"Vzz_1e21_V_per_m2": -8.62, "asymmetry": 0.15, "Vzz_axis": "at 41° to its shortest bond (to Rh)"}}}, "structure": {"cell": {"a": 5.542, "b": 11.094, "c": 3.944}, "sites": [["Hf", "4g", 0.2434, 0.1272, 0], ["Rh", "2b", 0, 0, 0.5], ["Rh", "4g", 0.2477, 0.3746, 0], ["Rh", "4h", 0.0041, 0.7506, 0.5], ["Pt", "2d", 0, 0.5, 0.5]], "relaxed_in": "r²SCAN", "starting_structure": "a guess, made by putting other elements into another crystal's structure, and relaxing or resizing it with learned potentials"}, "ground_state": {"method": "r²SCAN", "program": "dft", "energy_above_hull_meV_per_atom": 0, "magnetic_order": "none"}, "notes_on_the_results": {"notes": ["At Pt, a coarser mesh of k-points changes the gradient by 5%.", "By Löwdin's projections in the DFT code, Pt's d orbitals hold 8.86 electrons, and dxy + dx²−y² − (dxz + dyz)/2 − dz² is +0.02, with z along the axis of Vzz. These counts move charge from anions to cations, so they compare only between sites with like neighbours, and to about 0.03 electron. A positive imbalance makes Vzz more positive, but uneven p orbitals, which aren't counted, often outweigh it.", "The gradient at Pt is what is left of large parts that cancel.", "At Hf, Rh1, Rh2 and Rh3, a coarser mesh of k-points may change the gradient by up to a quarter, or by 0.04 × 10²¹ V/m² where it is small."]}, "run_times": {"this_property": ["r²SCAN single point with electric field gradients (16 atoms, 704 k-points): 3.3 min on 4 vCPUs (Intel Xeon).", "r²SCAN single point with electric field gradients on a coarser k-mesh as a check (16 atoms, 378 k-points): 2.8 min on 4 vCPUs (Intel Xeon).", "r²SCAN single point (16 atoms, 378 k-points): 30 s on 16 vCPUs (AMD EPYC).", "Together these used 32 vCPU-minutes."]}}